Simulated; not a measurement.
{"formula": "Rb2CrU2S6", "space_group": "C2/m", "property": "band gap", "method": {"name": "HSE06, without phonons or spin–orbit coupling", "program": "dft", "known_error": "We have no test on such magnets, and in our tests on four magnetic dioxides of actinides HSE06 missed the measured gap by 0.3 eV on average."}, "notes": ["HSE06 can open a false gap in a magnetic chalcogenide, pnictide or intermetallic compound of V, Cr, Fe, Co or Ni that is really a metal, or make a real gap far too wide: in one of our tests three times the measured one.", "HSE06 with spin–orbit coupling isn't set up here for magnets.", "Spin–orbit coupling, which is left out, splits a partly filled f shell, and may change this gap markedly.", "Coordinates of k are in the reciprocal axes of the conventional cell.", "The remaining notes are on the crystal's structure and ground state.", "A partly filled 5f shell has several states in r²SCAN, and a calculation can end in one that is up to 0.1 eV per atom above the lowest, with another gap and another ranking of the magnetic orders.", "The ground state's moments on uranium are the spins alone, without the orbital moments that spin–orbit coupling brings. The real moments on uranium, and their order, may be quite different, or they may vanish.", "r²SCAN puts the filled 5f levels of uranium too high and the empty ones too low, which can close a gap, and then makes its magnetic order unreliable.", "Without a U, r²SCAN+rVV10 can turn an insulating sulfide or selenide with moments into a metal, as r²SCAN did GaV₄S₈ in our tests, though most such metals had no gap in HSE06 either.", "r²SCAN+rVV10 can give a metal moments that are too large, or that the real one lacks, and can choose the wrong order."], "caution": "The crystal's structure or ground state is in some doubt; see the notes after the results.", "structure": {"cell": {"a": 6.767, "b": 11.729, "c": 8.081, "beta": 106.1}, "sites": [["Rb", "4g", 0, 0.163, 0], ["Cr", "2c", 0, 0, 0.5], ["U", "4h", 0, 0.3325, 0.5], ["S", "4i", 0.2493, 0, 0.3255], ["S", "8j", 0.2291, 0.1645, 0.6895]], "relaxed_in": "r²SCAN+rVV10", "starting_structure": "a calculated one from the Alexandria database"}, "values": {"band_gap_eV": 1.48, "gap_type": "direct", "valence_top_at": "Γ", "conduction_bottom_at": "Γ", "least_direct_gap_eV": 1.48, "band_gap_with_spin_orbit_eV": null}, "ground_state": {"method": "r²SCAN+rVV10", "program": "dft", "energy_above_hull_meV_per_atom": 64, "band_gap_eV": 0.0, "band_gap_with_spin_orbit_eV": 0.0, "magnetic_order": "ferromagnetic", "kind_of_order_is_decided_in_this_method": false}, "notes_on_the_results": {"notes": ["Both edges belong to the majority spin.", "The conduction bands are as low at a point near k = (0.25, 0.25, 0.42), to within 0.01 eV.", "HSE06 was started in more than one way, since it can stay in whichever state of an open shell it begins with.", "The run that is given began from a filling of the orbitals that a search in PBEsol+U had found, with a U on the d or f orbitals in its semilocal first stage alone.", "It ends 5.1 meV per atom below the state that HSE06 reaches from r²SCAN+rVV10's moments alone, on the same structure.", "Its orbitals have less symmetry than the structure, which wasn't relaxed in that state.", "A distortion would probably widen the gap, and an edge may lie at only some of the k-points that the structure makes equivalent.", "The structure was relaxed as a metal's, since r²SCAN+rVV10 leaves it no gap.", "The remaining notes are on the crystal's structure and ground state.", "The magnetic order is undecided, since the lowest states are too close to rank with confidence.", "Spin–orbit coupling takes the ground state's density of states at the Fermi level from 0.27 to 0.19 per eV per atom."]}, "run_times": {"this_property": ["HSE06 single point with band energies, with its SCF unconverged (11 atoms, 48 k-points, bands at 7 k-points, spin-polarised): 92 s on 16 vCPUs (Intel Xeon).", "HSE06 single point with band energies, 3 runs (11 atoms, 48 k-points, spin-polarised): from 15 min to 45 min (both of those: bands at 7 k-points) on 16 vCPUs (Intel Xeon), summing to 1.7 h.", "PBEsol+U single point, 2 runs (11 atoms, 12 k-points, spin-polarised): 26 s to 3.3 min each on 4 vCPUs (Intel Xeon).", "PBEsol+U search for the lowest filling of the orbitals (11 atoms, 12 k-points, spin-polarised, light settings): 5.8 min on 4 vCPUs (Intel Xeon).", "Together these used 29 vCPU-hours."]}}